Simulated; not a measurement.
{"formula": "Sn2AsP", "space_group": "R-3m", "property": "Mössbauer parameters", "of": {"nucleus": "119Sn"}, "method": {"name": "r²SCAN", "program": "dft", "known_error": "In our tests its isomer shifts missed 27 measured ones by 0.12 mm/s on average, and its splittings were typically a quarter off, and too large for tin(II)."}, "notes": ["The parameters are for atoms at rest. Velocities are for the γ ray of 23.87 keV.", "The isomer shift is against CaSnO₃ or SnO₂, from the density at the nucleus by a straight line that is fitted to the measured shifts of 27 sites. How well it ranks similar crystals hasn't been tested.", "The values leave out spin–orbit coupling."], "structure": {"cell": {"a": 3.994, "c": 19.597}, "sites": [["Sn", "6c", 0, 0, 0.2473], ["As", "3a", 0, 0, 0], ["P", "3b", 0, 0, 0.5]], "relaxed_in": "r²SCAN", "starting_structure": "a calculated one from the Alexandria database"}, "values": {"sites": {"Sn": {"isomer_shift_mm_per_s": 2.48, "quadrupole_splitting_mm_per_s": 0}}}, "ground_state": {"method": "r²SCAN", "program": "dft", "energy_above_hull_meV_per_atom": 47, "magnetic_order": "none"}, "notes_on_the_results": {"notes": ["By Löwdin's projections, Sn's valence shell holds 1.55 s and 2.09 p electrons. These counts move charge from anions to cations, so they compare only between sites with like neighbours, and to about 0.03 electron. In a few test crystals an s electron was worth about +3.6 mm/s of shift, and a p electron −0.4."]}, "run_times": {"this_property": ["r²SCAN single point with electric field gradients, 2 runs (4 atoms): 8 s (5,324 k-points) and 15 s (10,976 k-points) on 16 vCPUs.", "r²SCAN single point (4 atoms, 2,704 k-points): 58 s on 4 vCPUs (Intel Xeon).", "Together these used 10 vCPU-minutes."]}}